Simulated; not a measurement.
{"formula": "Tl6SeI4", "space_group": "P4/mnc", "property": "relaxed structure and ground state", "method": {"name": "PBE+D3", "program": "dft", "in_general": "The crystal is relaxed with density functional theory in a plane-wave PAW code, using PBE+D3, with spin. That is PBE, a GGA functional, with the D3(BJ) correction for dispersion forces. DFT starts from a learned potential's guess (PET-MAD or PET-OMat) where that lies near the starting structure, and from the starting structure too where the guess goes far. A few collinear magnetic orders are tried wherever a moment survives, and the relaxation keeps the starting symmetry unless such an order lowers it. All this is at 0 K, for perfectly ordered crystals, without zero-point energy, spin–orbit coupling or a Hubbard U.", "caveats": ["Spin–orbit coupling, which is left out, may narrow this gap. In our tests on 202 insulators with thallium, pooled over methods from PBE and r²SCAN to hybrids and G₀W₀, it took 0.15 eV off the gap in the median, and up to 1.0."]}, "values": {"volume_Å3_per_atom": 37.08, "density_g_per_cm3": 7.38, "formation_energy_eV_per_atom": -0.567, "band_gap_eV": 1.43, "least_direct_gap_eV": 1.43, "magnetic_order": "none"}, "structure": {"cell": {"a": 9.164, "c": 9.712}, "sites": [["Tl", "4e", 0, 0, 0.3071], ["Tl", "8h", 0.1098, 0.3179, 0], ["Se", "2a", 0, 0, 0], ["I", "8g", 0.1636, 0.6636, 0.25]], "relaxed_in": "PBE+D3", "starting_structure": "a measured one from the Crystallography Open Database", "before_relaxation": {"space_group": "P4/mnc", "cell": {"a": 9.178, "c": 9.675}, "sites": [["Tl", "4e", 0, 0, 0.3054], ["Tl", "8h", 0.1095, 0.317, 0], ["Se", "2a", 0, 0, 0], ["I", "8g", 0.163, 0.663, 0.25]]}}, "measured": ["Measured at an unlisted temperature: a = 9.178 Å and c = 9.675 Å (Johnsen et al., Journal of the American Chemical Society, 2011; COD 4106340). The relaxed volume is 0.1% larger. In the measured cell, the relaxed fractional coordinates put every atom within 0.02 Å of its measured place."], "notes_on_the_results": {"notes": ["Relaxed Tl₆SeI₄: space group P4/mnc, 22 atoms in the primitive cell, 37.08 Å³ per atom, 7.38 g/cm³", "Neighbours: Tl1 has 1 Se at 2.98 Å, 4 I at 3.47 Å and 1 Tl at 3.75 Å. Tl2 has 1 Se at 3.08 Å, 6 I (4 at 3.49 and 2 at 4.02 Å) and 1 Tl at 3.90 Å. Se has 6 Tl (2 at 2.98 and 4 at 3.08 Å). I has 8 Tl (2 at 3.47, 4 at 3.49 and 2 at 4.02 Å).", "Formation energy: −0.567 eV per atom, from hcp Tl (space group P6_3/mmc), trigonal Se (space group P3_121) and solid I₂ (space group Cmce).", "Magnetism: no moments survive from a start with parallel spins.", "Band gap (PBE+D3): 1.43 eV, direct, at Γ. Spin–orbit coupling, which is left out, may narrow this gap. In our tests on 202 insulators with thallium, pooled over methods from PBE and r²SCAN to hybrids and G₀W₀, it took 0.15 eV off the gap in the median, and up to 1.0."]}, "run_times": {"this_calculation": ["PBE+D3 single point (22 atoms, 3×3×3 k-mesh, spin-polarised): 48 s on 4 vCPUs (AMD EPYC).", "PBE+D3 relaxation, 2 runs (22 atoms): 9 s (54 k-points, 3 steps) and 14 s (3×3×3 k-mesh, 8 steps) on 16 vCPUs (AMD EPYC).", "PBE+D3 single point with band energies (22 atoms, 3×3×3 k-mesh, bands at 52 k-points): 13 s on 16 vCPUs (AMD EPYC).", "PBE+D3 single point with band energies (22 atoms, 3×3×3 k-mesh, bands at 5 k-points): 15 s on 4 vCPUs (AMD EPYC).", "s-dftd3, D3 dispersion energies at several volumes (22 atoms): 1 s on 4 vCPUs (AMD EPYC).", "Together these used 14 vCPU-minutes."]}}